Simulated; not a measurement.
{"formula": "LiAu2Br5", "space_group": "P1", "property": "spin–orbit splittings at the band edges", "method": {"name": "r²SCAN with spin–orbit coupling", "program": "dft", "known_error": "In our tests on 11 semiconductors with no atom heavier than tellurium, r²SCAN's split-off energies were typically 5% under the measured ones (in Carrier and Wei, arXiv:cond-mat/0403409), while its gaps are usually too narrow, and its spin splittings have had only one test against measurement (Sakano et al., arXiv:1205.3005)."}, "notes": ["The bands, and so the gap, were made self-consistent with spin–orbit coupling, with no atom moved.", "Coordinates of k are in the reciprocal axes of the conventional cell."], "caution": "The crystal's structure or ground state is in some doubt; see the notes after the results.", "values": {"r²SCAN_gap_without_the_coupling_eV": 0.77, "r²SCAN_gap_with_the_coupling_eV": 0.74, "valence_top_at": "near k = (−0.52, 0.06, 0.06)", "conduction_bottom_at": "near k = (0.08, −0.44, 0.46)", "valence_spin_splitting_meV": 34, "valence_spin_splitting_coefficient_α_eV_Å": 0.27, "conduction_spin_splitting_meV": 23, "conduction_spin_splitting_coefficient_α_eV_Å": 0.28}, "structure": {"cell": {"a": 6.676, "b": 6.626, "c": 7.115, "alpha": 103.91, "beta": 124.64, "gamma": 97.45}, "sites": [["Li", "1a", 0, 0, 0], ["Au", "1a", 0.6898, 0.1637, 0.2884], ["Au", "1a", 0.905, 0.4989, 0.959], ["Br", "1a", 0.1508, 0.2787, 0.8784], ["Br", "1a", 0.4103, 0.9694, 0.3489], ["Br", "1a", 0.7224, 0.7637, 0.0816], ["Br", "1a", 0.7766, 0.6235, 0.6213], ["Br", "1a", 1.0362, 0.3789, 0.3071]], "relaxed_in": "r²SCAN+rVV10", "starting_structure": "a calculated one from the Alexandria database"}, "ground_state": {"method": "r²SCAN+rVV10", "program": "dft", "energy_above_hull_meV_per_atom": 90, "magnetic_order": "none"}, "notes_on_the_results": {"notes": ["Without the coupling, neither edge is a threefold level that lies clear of the other bands, so no split-off energy is given.", "Spins at the valence edge: the band's two branches lie 34 meV apart. The edge lies 0.102 Å⁻¹ from the zone-boundary point k = (0.5, 0, 0), where time reversal makes them meet, and 9.6 meV higher than the band there. Near that point they part by 2αk, with a linear coefficient α of 0.27 eV Å roughly along [3 −3 −1], 0.08 along [1 0 2], and next to nothing at right angles to both. The edge's offset is partly in a direction with less splitting, and parts the levels only as 0.062 Å⁻¹ would at the largest α. The spins keep mostly to one axis, roughly along [0 1 0]. Their component along it makes up 91% of their squared length, with each direction of k weighted by its splitting squared. Rashba's pattern makes up 17% of the spins' squared length, with the same weights.", "Spins at the conduction edge: the band's two branches lie 23 meV apart. The edge lies 0.112 Å⁻¹ from the zone-boundary point k = (0, 0.5, −0.5), where time reversal makes them meet, and 6.2 meV lower than the band there. Near that point they part by 2αk, with a linear coefficient α of 0.28 eV Å roughly along [1 −3 0], 0.09 roughly along [3 1 2], and next to nothing at right angles to both. The edge's offset is partly in a direction with less splitting, and parts the levels only as 0.043 Å⁻¹ would at the largest α. The spins mix Rashba's pattern with a radial one. Their component along any one axis makes up at most 89% of their squared length, with each direction of k weighted by its splitting squared. Rashba's pattern makes up 33% of the spins' squared length, with the same weights.", "The remaining notes are on the crystal's structure and ground state.", "The crystal's relaxation moved far from the starting structure.", "In our tests on compounds of Rh, Ir, Pd, Pt or Au with oxygen or a halogen, so narrow a gap in r²SCAN+rVV10 was typically 45 to 65% narrower than HSE06's, which may itself be too wide."]}, "run_times": {"this_property": ["r²SCAN single point (8 atoms, 48 k-points): 13 s on 4 vCPUs (Intel Xeon).", "r²SCAN single point (8 atoms, 180 k-points): 17 s on 16 vCPUs (Intel Xeon).", "r²SCAN single point with band energies, 2 runs (8 atoms, 120 k-points): 7 s (bands at 45 k-points) and 48 s (bands at 324 k-points) on 16 vCPUs.", "r²SCAN+SOC single point with band energies (8 atoms, 80 k-points, with a search for the band edges over many further k-points): 39 s on 16 vCPUs (Intel Xeon).", "Together these used 30 vCPU-minutes."]}}